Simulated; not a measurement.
{"formula": "Ca2Zn12Al5", "space_group": "R-3m", "property": "electric field gradients and quadrupole couplings", "method": {"name": "r²SCAN", "program": "dft", "known_error": "In our tests on 74 crystals, 83 quadrupole couplings of various elements lay typically 10% from the measured ones, and within 25% four times in five, though small ones can be far off."}, "notes": ["The gradients are for atoms at rest. Vzz is the tensor's principal value of largest size. A coupling is the size of eQVzz/h, for the isotope's tabulated quadrupole moment Q (Stone, IAEA, INDC(NDS)-0833, 2021). A site's number counts its element's sites in the structure's order."], "caution": "Some of these results are doubtful; see the notes after them.", "structure": {"cell": {"a": 9.04, "c": 13.188}, "sites": [["Ca", "6c", 0, 0, 0.3369], ["Zn", "18f", 0.2993, 0, 0], ["Zn", "18h", 0.1628, 0.8372, 0.4878], ["Al", "6c", 0, 0, 0.0989], ["Al", "9d", 0.5, 0, 0.5]], "relaxed_in": "r²SCAN", "starting_structure": "a calculated one from the Alexandria database"}, "values": {"sites": {"Ca": {"Vzz_1e21_V_per_m2": 0.25, "asymmetry": 0.0, "isotope": "43Ca", "quadrupole_coupling_size_MHz": 0.242, "highest_NQR_line_MHz": 0.052}, "Zn1": {"Vzz_1e21_V_per_m2": 2.97, "asymmetry": 0.71, "isotope": "67Zn", "quadrupole_coupling_size_MHz": 8.77, "highest_NQR_line_MHz": 2.43}, "Zn2": {"Vzz_1e21_V_per_m2": 1.23, "asymmetry": 0.34, "isotope": "67Zn", "quadrupole_coupling_size_MHz": 3.64, "highest_NQR_line_MHz": 1.07}, "Al1": {"Vzz_1e21_V_per_m2": -1.7, "asymmetry": 0.0, "Vzz_axis": "along c (towards a neighbouring Al)", "isotope": "27Al", "quadrupole_coupling_size_MHz": 6.03, "highest_NQR_line_MHz": 1.81}, "Al2": {"Vzz_1e21_V_per_m2": -0.78, "asymmetry": 0.08, "Vzz_axis": "at 32° to its shortest bond (to Zn)", "isotope": "27Al", "quadrupole_coupling_size_MHz": 2.76, "highest_NQR_line_MHz": 0.828}}}, "ground_state": {"method": "r²SCAN", "program": "dft", "energy_above_hull_meV_per_atom": 32, "magnetic_order": "none"}, "notes_on_the_results": {"notes": ["By Löwdin's projections, Al1's p orbital along the axis of Vzz holds 0.93 electrons, and the two across it 0.93 each on average; Al2's p orbital along the axis of Vzz holds 1.11 electrons, and the two across it 1.03 each on average. These counts move charge from anions to cations, so they compare only between sites with like neighbours, and to about 0.03 electron. In our tests an imbalance of under 0.2 electron followed the gradient poorly.", "At Ca, Zn1 and Zn2, a coarser mesh of k-points may change the gradient by up to a quarter, or by 0.04 × 10²¹ V/m² where it is small."]}, "run_times": {"this_property": ["r²SCAN single point with electric field gradients, 2 runs (19 atoms): 12 s (720 k-points) and 13 s (400 k-points) on 16 vCPUs (AMD EPYC).", "r²SCAN single point (19 atoms, 400 k-points): 21 s on 16 vCPUs (AMD EPYC).", "Together these used 12 vCPU-minutes."]}}